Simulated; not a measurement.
{"formula": "CuNiS2", "space_group": "I-42d", "property": "relaxed structure and formation energy", "method": {"name": "r²SCAN", "program": "dft", "known_error": "On magnetic metals in our tests, it missed measured formation enthalpies by 0.08 eV per atom and volumes by 2% on average. Its competing phases and elements may have used any of our builds. Put on one zero, their energies agreed within 0.13 meV per atom in nine of ten, but about one magnetic run in fifty ended in another state."}, "notes": ["A learned potential took the relaxation's first steps, and DFT finished it. No distortion of lower symmetry was looked for, except any that an order of spins or orbitals brings, so the crystal may be unstable against one.", "The hull is built from a list of measured and predicted phases of these elements, in the same method. Most of those were relaxed by a learned potential and then loosely by DFT, which in a few left the potential's cell as it was.", "In our tests the cohesive energies of 22 transition metals missed by 0.4 eV per atom on average, and a compound carries its elements' errors in proportion.", "The states at the Fermi level are averaged over about 0.1 eV.", "The formation energy is relative to fcc Cu, ferromagnetic fcc Ni and orthorhombic S₈.", "Without a U, r²SCAN can turn an insulating sulfide or selenide with moments into a metal, as r²SCAN did GaV₄S₈ in our tests, though most such metals had no gap in HSE06 either.", "r²SCAN can give a metal moments that are too large, or that the real one lacks, and can choose the wrong order."], "values": {"formation_energy_eV_per_atom": -0.365, "energy_above_hull_meV_per_atom": 29, "cohesive_energy_eV_per_atom": 3.98, "band_gap_eV": 0.0, "states_at_fermi_level_per_eV_per_atom": 0.62, "unenhanced_sommerfeld_coefficient_mJ_per_K2_per_mol_of_atoms": 1.46, "density_g_per_cm3": 4.58, "volume_Å3_per_atom": 16.87, "magnetic_order": "antiferromagnetic", "kind_of_order_is_decided_in_this_method": true, "net_moment_μB_per_formula_unit": 0.0, "dimensions_of_bonding": 3, "is_polar": false, "nearest_neighbours_Å": {"Ni–S": 2.19, "Cu–S": 2.26}, "neighbours": {"Cu": "4 S at 2.26 Å [CuS₄ tetrahedron]", "Ni": "4 S at 2.19 Å [NiS₄ tetrahedron]", "S": "2 Ni at 2.19 Å and 2 Cu at 2.26 Å"}, "shortest_distances_of_other_pairs_Å": {"Cu–Cu": 3.61, "Cu–Ni": 3.61, "Ni–Ni": 3.61}, "lowest_mixture_of_other_formulas": [{"formula": "Ni3S4", "space_group": "Fd-3m", "share_of_atoms": 0.583, "formation_energy_eV_per_atom": -0.484, "structure_is_from": "the Materials Project"}, {"formula": "Cu3S2", "space_group": "P-42_1m", "share_of_atoms": 0.417, "formation_energy_eV_per_atom": -0.267, "structure_is_by_analogy": true}], "energy_above_that_mixture_meV_per_atom": 29}, "structure": {"cell": {"a": 5.188, "c": 10.032}, "sites": [["Cu", "4a", 0, 0, 0], ["Ni", "4b", 0, 0, 0.5], ["S", "8d", 0.2616, 0.25, 0.125]], "relaxed_in": "r²SCAN", "before_relaxation": {"source": "a calculated one from the Alexandria database", "space_group": "I-42d", "cell": {"a": 5.155, "c": 10.168}, "sites": [["Cu", "4a", 0, 0, 0], ["Ni", "4b", 0, 0, 0.5], ["S", "8d", 0.266, 0.25, 0.125]]}}, "notes_on_the_results": {"notes": ["Through its 4 S, Cu shares corners with 4 Cu (Cu–S–Cu 106°) and 8 Ni. Through its 4 S, Ni shares corners with 8 Cu and 4 Ni (Ni–S–Ni 111°).", "Another structure of this formula, one from Alexandria in space group Cmc2_1, lies 9 meV per atom below the crystal. That structure has a formation energy of −0.374 eV per atom and 16.3 Å³ per atom, and is listed with 8 atoms in its primitive cell. On its own mesh of k-points, that structure's gap is zero in r²SCAN (a full calculation may find another magnetic order, and a gap that differs by about 1 eV)."]}, "run_times": {"relaxation_and_ground_state": ["The learned potential PET-OMat, first guess at the structure, which DFT may not use (8 atoms): 6 s on 4 vCPUs (AMD EPYC).", "r²SCAN single point, 14 runs (8 atoms): from 10 s (245 k-points, light settings) to 50 s (800 k-points, spin-polarised) on 4 vCPUs (Intel Xeon), summing to 4.7 min.", "r²SCAN single point, 6 runs (spin-polarised): from 21 s (16 atoms, 128 k-points, light settings) to 62 s (16 atoms, 500 k-points) on 16 vCPUs (Intel Xeon), summing to 3.8 min.", "r²SCAN relaxation, 3 runs (spin-polarised): from 22 s (8 atoms, 288 k-points, 8 steps) to 28 s (16 atoms, 144 k-points, 5 steps) on 16 vCPUs, summing to 73 s.", "r²SCAN single point with band energies (8 atoms, 10×10×10 k-mesh, bands at 231 k-points, spin-polarised): 24 s on 16 vCPUs (AMD EPYC).", "Together these used 1.8 vCPU-hours."]}}